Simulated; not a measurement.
{"formula": "ScV6Sn4", "space_group": "R-3m", "property": "electric field gradients and quadrupole couplings", "method": {"name": "r²SCAN", "program": "dft", "known_error": "In our tests on 74 crystals, none a known magnet or with a U, 83 quadrupole couplings lay typically 10% from the measured ones, but small ones can be far off, and in four salts with nearly degenerate d orbitals Fe's Mössbauer splittings were mostly 1.6 to 3 times too large."}, "notes": ["The gradients are for atoms at rest. Vzz is the tensor's principal value of largest size. A coupling is the size of eQVzz/h, for the isotope's tabulated quadrupole moment Q (Stone, IAEA, INDC(NDS)-0833, 2021). A site's number counts its element's sites in the structure's order.", "Spin–orbit coupling is left out, which can move the gradients at and beside Sn. In our tests it moved some heavy elements' by next to nothing, and Bi's in Bi₂Se₃ by over half.", "The gradients are those of the magnetic state, whose order, uneven filling of the orbitals or slight distortion can give a site a gradient or an asymmetry that the structure's symmetry forbids. Where it makes a site's atoms differ, the largest is given. An NQR line leaves out the hyperfine field of that order, which would split it.", "The remaining notes are on the crystal's structure and ground state.", "r²SCAN can give a metal moments that are too large, or that the real one lacks, and can choose the wrong order."], "caution": "Some of these results are doubtful; see the notes after them.", "values": {"sites": {"Sc": {"Vzz_1e21_V_per_m2": -2.42, "asymmetry": 0.02, "isotope": "45Sc", "quadrupole_coupling_size_MHz": 12.9, "highest_NQR_line_MHz": 2.76}, "V": {"Vzz_1e21_V_per_m2": -4.85, "asymmetry": 0.2, "Vzz_axis": "at right angles to c", "isotope": "51V", "quadrupole_coupling_size_MHz": 6.1, "highest_NQR_line_MHz": 1.3}, "Sn1": {"Vzz_1e21_V_per_m2": -4.87, "asymmetry": 0.04}, "Sn2": {"Vzz_1e21_V_per_m2": -19.7, "asymmetry": 0.13}}}, "structure": {"cell": {"a": 5.529, "c": 21.794}, "sites": [["Sc", "3a", 0, 0, 0], ["V", "18h", 0.1524, 0.8476, 0.4399], ["Sn", "6c", 0, 0, 0.1284], ["Sn", "6c", 0, 0, 0.3295]], "relaxed_in": "r²SCAN", "starting_structure": "a calculated one from the Open Quantum Materials Database"}, "ground_state": {"method": "r²SCAN", "program": "dft", "energy_above_hull_meV_per_atom": 31, "magnetic_order": "antiferromagnetic"}, "notes_on_the_results": {"notes": ["By Löwdin's projections, V's d orbitals hold 3.99 electrons, and dxy + dx²−y² − (dxz + dyz)/2 − dz² is −0.14, with z along the axis of Vzz. These counts move charge from anions to cations, so they compare only between sites with like neighbours, and to about 0.03 electron. A positive imbalance makes Vzz more positive, but uneven p orbitals, which aren't counted, often outweigh it.", "At Sc, Sn1 and Sn2, a coarser mesh of k-points may change the gradient by up to a quarter, or by 0.04 × 10²¹ V/m² where it is small.", "The remaining notes are on the crystal's structure and ground state.", "In its magnetic order, a distortion strains the crystal by up to 1.1% and shifts atoms by up to 0.08 Å, which is averaged out in the structure that is given."]}, "run_times": {"this_property": ["r²SCAN single point with electric field gradients, 2 runs (11 atoms, spin-polarised): 1.7 min (486 k-points) and 3.5 min (980 k-points) on 16 vCPUs (AMD EPYC).", "r²SCAN single point (11 atoms, 486 k-points, spin-polarised): 1.8 min on 16 vCPUs (AMD EPYC).", "Together these used 1.9 vCPU-hours."]}}